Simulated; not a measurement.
{"formula": "MgPt6In", "space_group": "P4/mmm", "property": "plasma frequency and Fermi velocity", "method": {"name": "r²SCAN", "program": "The DFT code and BoltzTraP2 26.3.1", "known_error": "In our tests on 28 metals, its plasma frequencies missed the measured ones by 13% in the median and were mostly too high, most of all in the magnets Fe and FeSn, at 1.7 and 2.6 times the measured."}, "notes": ["BoltzTraP2 interpolated the bands from 1014 irreducible k-points. The sums over the Fermi surface are at 300 K, without spin–orbit coupling. The plasma frequency is Drude's, unscreened. All electrons are taken to have one mean free path λ, which isn't calculated. Correlations that make electrons heavier are left out."], "values": {"plasma_frequency_eV": 5.44, "rms_fermi_velocity_1e5_m_per_s": 4.71, "resistivity_times_mean_free_path_1e-16_ohm_m2": 8.7, "lowest_plasma_frequency_eV": 5.31, "highest_plasma_frequency_eV": 5.5, "resistivity_times_mean_free_path_along_best_axis_1e-16_ohm_m2": 8.43, "resistivity_times_mean_free_path_along_worst_axis_1e-16_ohm_m2": 9.28}, "structure": {"cell": {"a": 3.966, "c": 7.967}, "sites": [["Mg", "1a", 0, 0, 0], ["Pt", "1c", 0.5, 0.5, 0], ["Pt", "1d", 0.5, 0.5, 0.5], ["Pt", "4i", 0, 0.5, 0.2433], ["In", "1b", 0, 0, 0.5]], "relaxed_in": "r²SCAN", "starting_structure": "a calculated one from the Alexandria database"}, "ground_state": {"method": "r²SCAN", "program": "dft", "energy_above_hull_meV_per_atom": 2, "magnetic_order": "none"}, "notes_on_the_results": {"notes": ["The plasma frequency is 5.50 eV in the ab plane and 5.31 along c, with a root mean square of 5.44. On their own k-mesh, these sums have 0.80 states per eV and atom at the Fermi level.", "The resistivity times λ is 8.43 × 10⁻¹⁶ Ω m² in the ab plane and 9.28 along c, with a harmonic mean of 8.70."]}, "run_times": {"this_property": ["r²SCAN single point with band energies, 2 runs (8 atoms, 384 k-points): 15 s (bands at 72 k-points) and 16 s (bands at 165 k-points) on 4 vCPUs (AMD EPYC).", "r²SCAN single point with band energies, 5 runs (8 atoms, 384 k-points): from 11 s (bands at 400 k-points) to 18 s (bands at 1,014 k-points) on 16 vCPUs (AMD EPYC), summing to 72 s.", "BoltzTraP2, band interpolation and Boltzmann transport, 4 runs (8 atoms, 8 bands): from 7 s (72 irreducible k-points) to 14 s (1,014 irreducible k-points) on 4 vCPUs (AMD EPYC), summing to 38 s.", "Together these used 24 vCPU-minutes."]}}